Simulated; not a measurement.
{"formula": "Ca6Si2Sb", "space_group": "Immm", "property": "relaxed structure and formation energy", "method": {"name": "r²SCAN", "program": "dft", "known_error": "On alloys and other crystals with few anions or none in our tests, it missed measured formation enthalpies by 0.05 eV per atom and volumes by 1.5% on average. Its competing phases and elements may have used any of our builds. Put on one zero, their energies agreed within 0.13 meV per atom in nine of ten, but about one magnetic run in fifty ended in another state."}, "notes": ["A learned potential took the relaxation's first steps, and DFT finished it. No distortion of lower symmetry was looked for, except any that an order of spins or orbitals brings, so the crystal may be unstable against one.", "The values with spin–orbit coupling rest on a further run, with no atom moved. All the others leave it out.", "The hull is built from a list of measured and predicted phases of these elements, in the same method. Most of those were relaxed by a learned potential and then loosely by DFT, which in a few left the potential's cell as it was.", "The states at the Fermi level are averaged over about 0.1 eV.", "A label such as Ca1 counts that element's sites, in the structure's order.", "The formation energy is relative to fcc Ca, diamond Si and rhombohedral Sb.", "Our list of phases has no other structure of this formula, so none was compared."], "values": {"formation_energy_eV_per_atom": -0.628, "energy_above_hull_meV_per_atom": 89, "cohesive_energy_eV_per_atom": 3.34, "band_gap_eV": 0.0, "states_at_fermi_level_per_eV_per_atom": 0.34, "unenhanced_sommerfeld_coefficient_mJ_per_K2_per_mol_of_atoms": 0.8, "density_g_per_cm3": 2.63, "volume_Å3_per_atom": 29.4, "magnetic_order": "none", "formation_energy_with_spin_orbit_eV_per_atom": -0.628, "band_gap_with_spin_orbit_eV": 0.0, "states_at_fermi_level_with_spin_orbit_per_eV_per_atom": 0.34, "dimensions_of_bonding": 3, "is_polar": false, "nearest_neighbours_Å": {"Si–Si": 2.37, "Ca–Si": 3.0, "Ca–Sb": 3.26}, "neighbours": {"Ca1": "2 Si at 3.00 and 3.33 Å, 2 Sb at 3.35 and 3.63 Å and 8 Ca at 3.53 to 3.75 Å", "Ca2": "3 Si (1 at 3.00 and 2 at 3.01 Å), 1 Sb at 3.45 Å and 10 Ca at 3.53 to 3.95 Å", "Ca3": "3 Si (2 at 3.14 and 1 at 3.29 Å), 2 Sb at 3.26 and 3.87 Å and 9 Ca at 3.65 to 3.95 Å", "Si1 and Si2": "1 Si at 2.37 to 2.47 Å and 8 Ca at 3.00 to 3.33 Å", "Sb1": "12 Ca (4 at 3.45, 4 at 3.63 and 4 at 3.87 Å) [icosahedron]", "Sb2": "8 Ca (4 at 3.26 and 4 at 3.35 Å) [cube]"}, "shortest_distances_of_other_pairs_Å": {"Si–Sb": 3.87}, "lowest_mixture_of_other_formulas": [{"formula": "Ca2Si", "space_group": "Pnma", "share_of_atoms": 0.667, "formation_energy_eV_per_atom": -0.544, "structure_is_from": "the Materials Project"}, {"formula": "Ca2Sb", "space_group": "I4/mmm", "share_of_atoms": 0.333, "formation_energy_eV_per_atom": -1.063, "structure_is_from": "the Materials Project"}], "energy_above_that_mixture_meV_per_atom": 89}, "structure": {"cell": {"a": 9.655, "b": 10.211, "c": 10.737}, "sites": [["Ca", "8l", 0, 0.2822, 0.2331], ["Ca", "8m", 0.2032, 0, 0.1787], ["Ca", "8n", 0.2736, 0.3125, 0], ["Si", "4g", 0, 0.1208, 0], ["Si", "4i", 0, 0, 0.3895], ["Sb", "2b", 0, 0.5, 0.5], ["Sb", "2d", 0.5, 0, 0.5]], "relaxed_in": "r²SCAN", "before_relaxation": {"source": "a calculated one from the Alexandria database", "space_group": "Immm", "cell": {"a": 9.673, "b": 10.197, "c": 10.754}, "sites": [["Ca", "8l", 0, 0.2831, 0.2333], ["Ca", "8m", 0.2033, 0, 0.1795], ["Ca", "8n", 0.2747, 0.3116, 0], ["Si", "4g", 0, 0.1216, 0], ["Si", "4i", 0, 0, 0.389], ["Sb", "2b", 0, 0.5, 0.5], ["Sb", "2d", 0.5, 0, 0.5]]}}, "notes_on_the_results": {"notes": ["No lower state came from starting with parallel or opposed spins."]}, "run_times": {"relaxation_and_ground_state": ["The learned potential PET-MAD, first guess at the structure, which DFT may not use (18 atoms): 10 s on 4 vCPUs (Intel Xeon).", "r²SCAN single point, 2 runs (18 atoms): 18 s (72 k-points, light settings) and 30 s (3×3×3 k-mesh, spin-polarised) on 4 vCPUs (AMD EPYC).", "r²SCAN single point, 9 runs (18 atoms): from 12 s (192 k-points) to 54 s (72 k-points, spin-polarised, light settings) on 16 vCPUs, summing to 3.4 min.", "r²SCAN relaxation (18 atoms, 72 k-points, 5 steps): 16 s on 16 vCPUs (AMD EPYC).", "r²SCAN single point with band energies (18 atoms, 96 k-points, bands at 90 k-points): 22 s on 16 vCPUs (AMD EPYC).", "r²SCAN single point with density of states (18 atoms, 32 k-points, 256-point k-mesh for the density of states): 12 s on 16 vCPUs (AMD EPYC).", "r²SCAN+SOC single point with density of states (18 atoms, 32 k-points, 256-point k-mesh for the density of states): 40 s on 16 vCPUs (AMD EPYC).", "Together these used 82 vCPU-minutes."]}}